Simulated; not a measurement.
{"material": "amorphous Nb₀.₈Si₀.₂O₂.₀₆N₀.₂₃ on GaN", "family": "amorphous insulators on GaN and silicon carbide", "design": {"channel": "GaN", "host": "Nb", "guest": "Si", "share": 0.2, "nitrogen": 0.1}, "what": "one periodic stack of amorphous Nb₀.₈Si₀.₂O₂.₀₆N₀.₂₃ and GaN(0001), with two interfaces", "formula": "Ga120Nb27H18N129O77Si7", "method": "Quenched from the melt with the learned potential PET-MAD, and partly relaxed in r²SCAN with the channel's inner planes held. The barriers use this stack's line-up, HSE06 edges for the channel, and dielectric-dependent PBE0 edges for the vibrating glass. The channel is two mirrored halves, whose backs are capped with hydrogen and face each other across a gap.", "check_against_measurements": {"summary": "Barriers for holes were compared with 18 photoemission values from three groups, mostly of simple oxides on GaN. A change of insulator within one group's values was 0.63 eV off, against 1.03 eV for predicting no change, but among the metal oxides alone it was hardly better than predicting no change. Barriers for electrons failed the same check (1.6 eV off, no better than no change), and oxynitrides, the interface's own dipole and the other properties are unchecked.", "properties": {"barrier for holes": {"bar": "missed, with an error in a change of 0.63 eV, where 0.5 was allowed and predicting no change gives 1.03", "least_change_taken_as_resolved": "0.65 eV"}}, "failed": {"barrier for electrons": "an error in a change of 1.63 eV, against a bar of 0.50 and 1.60 for predicting no change"}}, "known_limit": "Against 12 measured cases on GaN and SiC, ten of this method's conduction edges were within about 0.8 eV, as often high as low. MgO's was about 3 eV too low, and that of an oxide of Al and Ti 1.5 eV too high. So a change in the barrier for electrons between insulators was no better than predicting none.", "caveats": ["By our own rule, a cell is partly crystallised if its cations' strongest Bragg peak is over half a perfect crystal's. Glassy ones have 0.15 to 0.4 of it, and some lie between.", "The hybrid's gaps of these glasses can miss those of real films by about 2 eV either way. Silica's is 9.9 eV against a measured 8.9 (Afanas'ev and Stesmans, 2000), and MgO's barriers on GaN are 2.3 eV for holes and 0.1 for electrons, against a measured 1.2 and 2.8 (Supardan and colleagues, 2019)."], "quench_ps": 13.8, "partly_crystallised": false, "strongest_bragg_peak_of_the_cations": 0.288, "barriers_ev": {"electrons": 0.53, "holes": 1.165}, "r2scan_gap_at_one_k_point_ev": 2.157, "largest_force_left_ev_angstrom": 0.071, "structure_from_learned_potential": {"lattice_angstrom": [[9.567, 5.524, 0.0], [-9.567, 5.524, 0.0], [0.0, 0.0, 49.31]], "sites_fractional": [["Ga", 0.0012, 0.4989, 0.5686], ["Ga", 0.1602, 0.8273, 0.5692], ["Ga", 0.9986, 0.999, 0.5677], ["Ga", 0.1635, 0.3303, 0.567], ["Ga", 0.3302, 0.6657, 0.569], ["Ga", 0.3349, 0.1744, 0.5695], ["Ga", 0.4965, 0.5038, 0.5664], ["Ga", 0.6659, 0.8353, 0.567], ["Ga", 0.501, 0.0004, 0.5709], ["Ga", 0.6684, 0.3336, 0.57], ["Ga", 0.8274, 0.6654, 0.5696], ["Ga", 0.8317, 0.1647, 0.5691], ["N", 0.1638, 0.6645, 0.5547], ["N", 0.3314, 0.0013, 0.5588], ["N", 0.166, 0.164, 0.5553], ["N", 0.3269, 0.4988, 0.5546], ["N", 0.4971, 0.834, 0.5564], ["N", 0.5044, 0.3375, 0.5561], ["N", 0.6649, 0.6685, 0.5545], ["N", 0.8336, 0.0018, 0.555], ["N", 0.6658, 0.1662, 0.5563], ["N", 0.8343, 0.5008, 0.5573], ["N", 0.9952, 0.8305, 0.5563], ["N", 0.9961, 0.3311, 0.5558], ["Ga", 0.1663, 0.6661, 0.516], ["Ga", 0.3333, 0.0, 0.5175], ["Ga", 0.1668, 0.1661, 0.516], ["Ga", 0.3323, 0.5005, 0.5157], ["Ga", 0.4992, 0.8335, 0.5166], ["Ga", 0.5011, 0.3337, 0.5164], ["Ga", 0.667, 0.6672, 0.5157], ["Ga", 0.8335, 0.0007, 0.5159], ["Ga", 0.6666, 0.1664, 0.5167], ["Ga", 0.8336, 0.5001, 0.517], ["Ga", 0.9992, 0.8324, 0.5165], ["Ga", 0.9991, 0.3331, 0.5162], ["N", 0.0, 0.5, 0.5034], ["N", 0.1667, 0.8333, 0.5034], ["N", 0.0, 0.0, 0.5034], ["N", 0.1667, 0.3333, 0.5034], ["N", 0.3333, 0.6667, 0.5034], ["N", 0.3333, 0.1667, 0.5034], ["N", 0.5, 0.5, 0.5034], ["N", 0.6667, 0.8333, 0.5034], ["N", 0.5, 0.0, 0.5034], ["N", 0.6667, 0.3333, 0.5034], ["N", 0.8333, 0.6667, 0.5034], ["N", 0.8333, 0.1667, 0.5034], ["Ga", 0.0, 0.5, 0.4637], ["Ga", 0.1667, 0.8333, 0.4637], ["Ga", 0.0, 0.0, 0.4637], ["Ga", 0.1667, 0.3333, 0.4637], ["Ga", 0.3333, 0.6667, 0.4637], ["Ga", 0.3333, 0.1667, 0.4637], ["Ga", 0.5, 0.5, 0.4637], ["Ga", 0.6667, 0.8333, 0.4637], ["Ga", 0.5, 0.0, 0.4637], ["Ga", 0.6667, 0.3333, 0.4637], ["Ga", 0.8333, 0.6667, 0.4637], ["Ga", 0.8333, 0.1667, 0.4637], ["N", 0.1667, 0.6667, 0.4507], ["N", 0.3333, 1.0, 0.4507], ["N", 0.1667, 0.1667, 0.4507], ["N", 0.3333, 0.5, 0.4507], ["N", 0.5, 0.8333, 0.4507], ["N", 0.5, 0.3333, 0.4507], ["N", 0.6667, 0.6667, 0.4507], ["N", 0.8333, 1.0, 0.4507], ["N", 0.6667, 0.1667, 0.4507], ["N", 0.8333, 0.5, 0.4507], ["N", 0.0, 0.8333, 0.4507], ["N", 1.0, 0.3333, 0.4507], ["Ga", 0.1667, 0.6667, 0.411], ["Ga", 0.3333, 1.0, 0.411], ["Ga", 0.1667, 0.1667, 0.411], ["Ga", 0.3333, 0.5, 0.411], ["Ga", 0.5, 0.8333, 0.411], ["Ga", 0.5, 0.3333, 0.411], ["Ga", 0.6667, 0.6667, 0.411], ["Ga", 0.8333, 1.0, 0.411], ["Ga", 0.6667, 0.1667, 0.411], ["Ga", 0.8333, 0.5, 0.411], ["Ga", 0.0, 0.8333, 0.411], ["Ga", 1.0, 0.3333, 0.411], ["N", 0.0, 0.5, 0.398], ["N", 0.1667, 0.8333, 0.398], ["N", 0.0, 0.0, 0.398], ["N", 0.1667, 0.3333, 0.398], ["N", 0.3333, 0.6667, 0.398], ["N", 0.3333, 0.1667, 0.398], ["N", 0.5, 0.5, 0.398], ["N", 0.6667, 0.8333, 0.398], ["N", 0.5, 0.0, 0.398], ["N", 0.6667, 0.3333, 0.398], ["N", 0.8333, 0.6667, 0.398], ["N", 0.8333, 0.1667, 0.398], ["Ga", 0.0, 0.5, 0.3583], ["Ga", 0.1667, 0.8333, 0.3583], ["Ga", 0.0, 0.0, 0.3583], ["Ga", 0.1667, 0.3333, 0.3583], ["Ga", 0.3333, 0.6667, 0.3583], ["Ga", 0.3333, 0.1667, 0.3583], ["Ga", 0.5, 0.5, 0.3583], ["Ga", 0.6667, 0.8333, 0.3583], ["Ga", 0.5, 0.0, 0.3583], ["Ga", 0.6667, 0.3333, 0.3583], ["Ga", 0.8333, 0.6667, 0.3583], ["Ga", 0.8333, 0.1667, 0.3583], ["N", 0.1667, 0.6667, 0.3453], ["N", 0.3333, 1.0, 0.3453], ["N", 0.1667, 0.1667, 0.3453], ["N", 0.3333, 0.5, 0.3453], ["N", 0.5, 0.8333, 0.3453], ["N", 0.5, 0.3333, 0.3453], ["N", 0.6667, 0.6667, 0.3453], ["N", 0.8333, 1.0, 0.3453], ["N", 0.6667, 0.1667, 0.3453], ["N", 0.8333, 0.5, 0.3453], ["N", 0.0, 0.8333, 0.3453], ["N", 1.0, 0.3333, 0.3453], ["H", 0.3333, 1.0, 0.3247], ["H", 0.1667, 0.1667, 0.3247], ["H", 0.3333, 0.5, 0.3247], ["H", 0.5, 0.8333, 0.3247], ["H", 0.6667, 0.6667, 0.3247], ["H", 0.6667, 0.1667, 0.3247], ["H", 0.8333, 0.5, 0.3247], ["H", 0.0, 0.8333, 0.3247], ["H", 1.0, 0.3333, 0.3247], ["Ga", 0.9988, 0.5027, 0.0018], ["Ga", 0.1661, 0.8431, 0.9958], ["Ga", 0.004, 0.0104, 0.0008], ["Ga", 0.1745, 0.3454, 0.9981], ["Ga", 0.3309, 0.677, 0.9998], ["Ga", 0.3355, 0.1766, 0.0009], ["Ga", 0.5018, 0.5086, 0.9986], ["Ga", 0.6645, 0.8389, 0.0016], ["Ga", 0.4998, 0.014, 0.0021], ["Ga", 0.6684, 0.3432, 0.9996], ["Ga", 0.8345, 0.6734, 0.0022], ["Ga", 0.832, 0.1717, 0.0002], ["N", 0.1619, 0.6748, 0.0125], ["N", 0.329, 0.0054, 0.0129], ["N", 0.1704, 0.1789, 0.0131], ["N", 0.3375, 0.5123, 0.0123], ["N", 0.498, 0.8432, 0.0135], ["N", 0.5019, 0.3432, 0.0132], ["N", 0.6657, 0.6727, 0.0132], ["N", 0.8345, 0.0048, 0.013], ["N", 0.6693, 0.1783, 0.0139], ["N", 0.8335, 0.5056, 0.0139], ["N", 0.0023, 0.8413, 0.0124], ["N", 0.0039, 0.3355, 0.0125], ["Ga", 0.1662, 0.6686, 0.0521], ["Ga", 0.3317, 0.9998, 0.0524], ["Ga", 0.1676, 0.169, 0.0526], ["Ga", 0.3341, 0.5015, 0.0521], ["Ga", 0.4992, 0.8342, 0.0528], ["Ga", 0.5007, 0.3349, 0.0525], ["Ga", 0.6657, 0.6667, 0.0528], ["Ga", 0.8338, 0.0006, 0.0527], ["Ga", 0.6674, 0.1686, 0.053], ["Ga", 0.8329, 0.4999, 0.053], ["Ga", 0.0017, 0.8346, 0.0522], ["Ga", 0.0012, 0.333, 0.0523], ["N", 0.0, 0.5, 0.0656], ["N", 0.1667, 0.8333, 0.0656], ["N", 0.0, 0.0, 0.0656], ["N", 0.1667, 0.3333, 0.0656], ["N", 0.3333, 0.6667, 0.0656], ["N", 0.3333, 0.1667, 0.0656], ["N", 0.5, 0.5, 0.0656], ["N", 0.6667, 0.8333, 0.0656], ["N", 0.5, 0.0, 0.0656], ["N", 0.6667, 0.3333, 0.0656], ["N", 0.8333, 0.6667, 0.0656], ["N", 0.8333, 0.1667, 0.0656], ["Ga", 0.0, 0.5, 0.1053], ["Ga", 0.1667, 0.8333, 0.1053], ["Ga", 0.0, 0.0, 0.1053], ["Ga", 0.1667, 0.3333, 0.1053], ["Ga", 0.3333, 0.6667, 0.1053], ["Ga", 0.3333, 0.1667, 0.1053], ["Ga", 0.5, 0.5, 0.1053], ["Ga", 0.6667, 0.8333, 0.1053], ["Ga", 0.5, 0.0, 0.1053], ["Ga", 0.6667, 0.3333, 0.1053], ["Ga", 0.8333, 0.6667, 0.1053], ["Ga", 0.8333, 0.1667, 0.1053], ["N", 0.1667, 0.6667, 0.1183], ["N", 0.3333, 1.0, 0.1183], ["N", 0.1667, 0.1667, 0.1183], ["N", 0.3333, 0.5, 0.1183], ["N", 0.5, 0.8333, 0.1183], ["N", 0.5, 0.3333, 0.1183], ["N", 0.6667, 0.6667, 0.1183], ["N", 0.8333, 1.0, 0.1183], ["N", 0.6667, 0.1667, 0.1183], ["N", 0.8333, 0.5, 0.1183], ["N", 0.0, 0.8333, 0.1183], ["N", 1.0, 0.3333, 0.1183], ["Ga", 0.1667, 0.6667, 0.158], ["Ga", 0.3333, 1.0, 0.158], ["Ga", 0.1667, 0.1667, 0.158], ["Ga", 0.3333, 0.5, 0.158], ["Ga", 0.5, 0.8333, 0.158], ["Ga", 0.5, 0.3333, 0.158], ["Ga", 0.6667, 0.6667, 0.158], ["Ga", 0.8333, 1.0, 0.158], ["Ga", 0.6667, 0.1667, 0.158], ["Ga", 0.8333, 0.5, 0.158], ["Ga", 0.0, 0.8333, 0.158], ["Ga", 1.0, 0.3333, 0.158], ["N", 0.0, 0.5, 0.171], ["N", 0.1667, 0.8333, 0.171], ["N", 0.0, 0.0, 0.171], ["N", 0.1667, 0.3333, 0.171], ["N", 0.3333, 0.6667, 0.171], ["N", 0.3333, 0.1667, 0.171], ["N", 0.5, 0.5, 0.171], ["N", 0.6667, 0.8333, 0.171], ["N", 0.5, 0.0, 0.171], ["N", 0.6667, 0.3333, 0.171], ["N", 0.8333, 0.6667, 0.171], ["N", 0.8333, 0.1667, 0.171], ["Ga", 0.0, 0.5, 0.2107], ["Ga", 0.1667, 0.8333, 0.2107], ["Ga", 0.0, 0.0, 0.2107], ["Ga", 0.1667, 0.3333, 0.2107], ["Ga", 0.3333, 0.6667, 0.2107], ["Ga", 0.3333, 0.1667, 0.2107], ["Ga", 0.5, 0.5, 0.2107], ["Ga", 0.6667, 0.8333, 0.2107], ["Ga", 0.5, 0.0, 0.2107], ["Ga", 0.6667, 0.3333, 0.2107], ["Ga", 0.8333, 0.6667, 0.2107], ["Ga", 0.8333, 0.1667, 0.2107], ["N", 0.1667, 0.6667, 0.2237], ["N", 0.3333, 1.0, 0.2237], ["N", 0.1667, 0.1667, 0.2237], ["N", 0.3333, 0.5, 0.2237], ["N", 0.5, 0.8333, 0.2237], ["N", 0.5, 0.3333, 0.2237], ["N", 0.6667, 0.6667, 0.2237], ["N", 0.8333, 1.0, 0.2237], ["N", 0.6667, 0.1667, 0.2237], ["N", 0.8333, 0.5, 0.2237], ["N", 0.0, 0.8333, 0.2237], ["N", 1.0, 0.3333, 0.2237], ["H", 0.3333, 1.0, 0.2443], ["H", 0.1667, 0.1667, 0.2443], ["H", 0.3333, 0.5, 0.2443], ["H", 0.5, 0.8333, 0.2443], ["H", 0.6667, 0.6667, 0.2443], ["H", 0.6667, 0.1667, 0.2443], ["H", 0.8333, 0.5, 0.2443], ["H", 0.0, 0.8333, 0.2443], ["H", 1.0, 0.3333, 0.2443], ["N", 0.8547, 0.2995, 0.6546], ["O", 0.182, 0.5642, 0.7995], ["O", 0.3411, 0.073, 0.919], ["O", 0.6265, 0.7412, 0.7664], ["O", 0.3027, 0.6825, 0.605], ["O", 0.4077, 0.5425, 0.8501], ["O", 0.439, 0.7364, 0.8128], ["O", 0.8106, 0.6538, 0.9651], ["O", 0.8255, 0.5057, 0.9188], ["Si", 0.6613, 0.9359, 0.8564], ["Nb", 0.8954, 0.4687, 0.8432], ["O", 0.4403, 0.2382, 0.7081], ["O", 0.1321, 0.5868, 0.9226], ["O", 0.3884, 0.5403, 0.9045], ["O", 0.5138, 0.3665, 0.9213], ["Nb", 0.8297, 0.7269, 0.8295], ["O", 0.6819, 0.3147, 0.6073], ["Nb", 0.3452, 0.4009, 0.9331], ["Nb", 0.233, 0.7541, 0.6836], ["O", 0.7574, 0.6302, 0.605], ["N", 0.6849, 0.0074, 0.6594], ["O", 0.4682, 0.5399, 0.6021], ["Nb", 0.0556, 0.3753, 0.7862], ["Si", 0.4726, 0.6098, 0.8212], ["Nb", 0.0233, 0.0204, 0.7243], ["O", 0.2213, 0.2255, 0.9203], ["N", 0.1401, 0.0848, 0.755], ["O", 0.725, 0.1707, 0.7108], ["O", 0.8816, 0.8808, 0.8044], ["Nb", 0.6919, 0.5405, 0.9391], ["O", 0.6291, 0.8394, 0.9647], ["Nb", 0.4926, 0.1942, 0.9388], ["O", 0.7666, 0.5279, 0.8363], ["O", 0.416, 0.5012, 0.7953], ["Nb", 0.8119, 0.8676, 0.8972], ["O", 0.034, 0.494, 0.6078], ["O", 0.8746, 0.8189, 0.7265], ["O", 0.9563, 0.4487, 0.966], ["Nb", 0.7993, 0.1236, 0.7423], ["N", 0.0819, 0.2397, 0.8007], ["O", 0.9249, 0.393, 0.8125], ["O", 0.1142, 0.7676, 0.6043], ["Nb", 0.3313, 0.3634, 0.6285], ["O", 0.3524, 0.2474, 0.6045], ["O", 0.7484, 0.9954, 0.9158], ["Si", 0.2003, 0.7405, 0.8715], ["O", 0.9322, 0.2931, 0.9097], ["O", 0.806, 0.3149, 0.8654], ["O", 0.5035, 0.7131, 0.6443], ["Nb", 0.2636, 0.7883, 0.9354], ["O", 0.714, 0.6892, 0.9151], ["Nb", 0.6799, 0.745, 0.7271], ["O", 0.7827, 0.131, 0.9645], ["O", 0.3014, 0.7011, 0.9642], ["Si", 0.3099, 0.7195, 0.7934], ["O", 0.5138, 0.514, 0.96], ["Si", 0.1648, 0.8567, 0.818], ["O", 0.1575, 0.319, 0.6044], ["Nb", 0.3471, 0.1393, 0.6812], ["O", 0.5258, 0.4762, 0.6456], ["O", 0.6629, 0.8951, 0.7178], ["O", 0.8656, 0.8048, 0.8625], ["O", 0.1614, 0.9975, 0.8108], ["Si", 0.1582, 0.6607, 0.617], ["O", 0.3646, 0.7122, 0.7626], ["Nb", 0.7135, 0.9091, 0.7877], ["O", 0.7804, 0.8154, 0.6484], ["O", 0.8237, 0.0312, 0.87], ["N", 0.1751, 0.8737, 0.9564], ["O", 0.9046, 0.2948, 0.7599], ["Nb", 0.0559, 0.0622, 0.7885], ["O", 0.3516, 0.1945, 0.9633], ["Nb", 0.5748, 0.8103, 0.675], ["O", 0.3035, 0.9446, 0.6803], ["O", 0.5135, 0.1734, 0.6554], ["O", 0.9807, 0.9898, 0.6054], ["O", 0.2272, 0.3908, 0.9611], ["O", 0.199, 0.4222, 0.7555], ["O", 0.4965, 0.554, 0.7325], ["O", 0.6333, 0.6877, 0.6904], ["Nb", 0.8442, 0.98, 0.6277], ["O", 0.1479, 0.0498, 0.6969], ["Nb", 0.643, 0.1742, 0.6321], ["O", 0.6517, 0.3591, 0.9622], ["Nb", 0.9559, 0.4505, 0.9293], ["N", 0.5958, 0.7838, 0.8733], ["O", 0.6868, 0.847, 0.6042], ["Nb", 0.3849, 0.5513, 0.7602], ["N", 0.8767, 0.0186, 0.7651], ["O", 0.4539, 0.8804, 0.9253], ["O", 0.289, 0.2407, 0.657], ["O", 0.2282, 0.8505, 0.8471], ["Nb", 0.7595, 0.1589, 0.8907], ["Nb", 0.0178, 0.3282, 0.6325], ["O", 0.3151, 0.6916, 0.8729], ["O", 0.846, 0.1595, 0.6074], ["Nb", 0.1453, 0.0251, 0.9359], ["Si", 0.4324, 0.6445, 0.8772], ["O", 0.1124, 0.6852, 0.7092], ["O", 0.0011, 0.7262, 0.8176], ["N", 0.9888, 0.9376, 0.9111], ["N", 0.9346, 0.1273, 0.7127], ["O", 0.263, 0.8346, 0.7959], ["O", 0.5364, 0.0299, 0.608], ["O", 0.0508, 0.5963, 0.8633], ["O", 0.642, 0.68, 0.8197], ["O", 0.9687, 0.1418, 0.6512], ["O", 0.1879, 0.4164, 0.6491], ["O", 0.5104, 0.0558, 0.9645], ["Nb", 0.6305, 0.6442, 0.6275], ["Nb", 0.8275, 0.1567, 0.6807], ["O", 0.1927, 0.8092, 0.8994], ["O", 0.1535, 0.6639, 0.6498], ["O", 0.6913, 0.958, 0.8239], ["O", 0.6458, 0.0111, 0.7682], ["O", 0.4041, 0.7564, 0.6924], ["Nb", 0.6325, 0.9835, 0.946], ["O", 0.6053, 0.0401, 0.867], ["O", 0.0453, 0.0399, 0.9642], ["O", 0.6442, 0.1687, 0.9177]]}, "structure_after_r2scan": {"lattice_angstrom": [[9.567, 5.524, 0.0], [-9.567, 5.524, 0.0], [0.0, 0.0, 49.31]], "sites_fractional": [["Ga", 0.0005, 0.4947, 0.5686], ["Ga", 0.1594, 0.8233, 0.5698], ["Ga", 0.9987, 0.9965, 0.5678], ["Ga", 0.164, 0.3279, 0.5676], ["Ga", 0.3296, 0.6632, 0.5694], ["Ga", 0.334, 0.1702, 0.5697], ["Ga", 0.4961, 0.5008, 0.5668], ["Ga", 0.6654, 0.8317, 0.5676], ["Ga", 0.5016, 0.9981, 0.571], ["Ga", 0.6686, 0.3311, 0.5699], ["Ga", 0.8276, 0.6619, 0.5695], ["Ga", 0.8313, 0.1614, 0.5697], ["N", 0.1634, 0.6615, 0.5548], ["N", 0.331, 0.9977, 0.559], ["N", 0.166, 0.1619, 0.5555], ["N", 0.3272, 0.4969, 0.5549], ["N", 0.4972, 0.8313, 0.5567], ["N", 0.5036, 0.3344, 0.5564], ["N", 0.6645, 0.6655, 0.5548], ["N", 0.8328, 0.9987, 0.5554], ["N", 0.6663, 0.1639, 0.5563], ["N", 0.8344, 0.4978, 0.557], ["N", 0.9955, 0.8279, 0.5564], ["N", 0.9961, 0.3273, 0.556], ["Ga", 0.1663, 0.6659, 0.5161], ["Ga", 0.3332, 0.9995, 0.5176], ["Ga", 0.1668, 0.1661, 0.5161], ["Ga", 0.3322, 0.5002, 0.5159], ["Ga", 0.4992, 0.8332, 0.5168], ["Ga", 0.501, 0.3335, 0.5165], ["Ga", 0.6669, 0.6669, 0.5158], ["Ga", 0.8333, 0.0004, 0.5161], ["Ga", 0.6667, 0.1662, 0.5168], ["Ga", 0.8336, 0.4998, 0.5169], ["Ga", 0.9993, 0.8322, 0.5167], ["Ga", 0.9992, 0.3325, 0.5164], ["N", 0.0, 0.5, 0.5034], ["N", 0.1667, 0.8333, 0.5034], ["N", 0.0, 0.0, 0.5034], ["N", 0.1667, 0.3333, 0.5034], ["N", 0.3333, 0.6667, 0.5034], ["N", 0.3333, 0.1667, 0.5034], ["N", 0.5, 0.5, 0.5034], ["N", 0.6667, 0.8333, 0.5034], ["N", 0.5, 0.0, 0.5034], ["N", 0.6667, 0.3333, 0.5034], ["N", 0.8333, 0.6667, 0.5034], ["N", 0.8333, 0.1667, 0.5034], ["Ga", 0.0, 0.5, 0.4637], ["Ga", 0.1667, 0.8333, 0.4637], ["Ga", 0.0, 0.0, 0.4637], ["Ga", 0.1667, 0.3333, 0.4637], ["Ga", 0.3333, 0.6667, 0.4637], ["Ga", 0.3333, 0.1667, 0.4637], ["Ga", 0.5, 0.5, 0.4637], ["Ga", 0.6667, 0.8333, 0.4637], ["Ga", 0.5, 0.0, 0.4637], ["Ga", 0.6667, 0.3333, 0.4637], ["Ga", 0.8333, 0.6667, 0.4637], ["Ga", 0.8333, 0.1667, 0.4637], ["N", 0.1667, 0.6667, 0.4507], ["N", 0.3333, 1.0, 0.4507], ["N", 0.1667, 0.1667, 0.4507], ["N", 0.3333, 0.5, 0.4507], ["N", 0.5, 0.8333, 0.4507], ["N", 0.5, 0.3333, 0.4507], ["N", 0.6667, 0.6667, 0.4507], ["N", 0.8333, 1.0, 0.4507], ["N", 0.6667, 0.1667, 0.4507], ["N", 0.8333, 0.5, 0.4507], ["N", 0.0, 0.8333, 0.4507], ["N", 1.0, 0.3333, 0.4507], ["Ga", 0.1667, 0.6667, 0.411], ["Ga", 0.3333, 1.0, 0.411], ["Ga", 0.1667, 0.1667, 0.411], ["Ga", 0.3333, 0.5, 0.411], ["Ga", 0.5, 0.8333, 0.411], ["Ga", 0.5, 0.3333, 0.411], ["Ga", 0.6667, 0.6667, 0.411], ["Ga", 0.8333, 1.0, 0.411], ["Ga", 0.6667, 0.1667, 0.411], ["Ga", 0.8333, 0.5, 0.411], ["Ga", 0.0, 0.8333, 0.411], ["Ga", 1.0, 0.3333, 0.411], ["N", 0.0, 0.5, 0.398], ["N", 0.1667, 0.8333, 0.398], ["N", 0.0, 0.0, 0.398], ["N", 0.1667, 0.3333, 0.398], ["N", 0.3333, 0.6667, 0.398], ["N", 0.3333, 0.1667, 0.398], ["N", 0.5, 0.5, 0.398], ["N", 0.6667, 0.8333, 0.398], ["N", 0.5, 0.0, 0.398], ["N", 0.6667, 0.3333, 0.398], ["N", 0.8333, 0.6667, 0.398], ["N", 0.8333, 0.1667, 0.398], ["Ga", 0.0, 0.5, 0.3583], ["Ga", 0.1667, 0.8333, 0.3583], ["Ga", 0.0, 0.0, 0.3583], ["Ga", 0.1667, 0.3333, 0.3583], ["Ga", 0.3333, 0.6667, 0.3583], ["Ga", 0.3333, 0.1667, 0.3583], ["Ga", 0.5, 0.5, 0.3583], ["Ga", 0.6667, 0.8333, 0.3583], ["Ga", 0.5, 0.0, 0.3583], ["Ga", 0.6667, 0.3333, 0.3583], ["Ga", 0.8333, 0.6667, 0.3583], ["Ga", 0.8333, 0.1667, 0.3583], ["N", 0.1667, 0.6667, 0.3453], ["N", 0.3333, 1.0, 0.3453], ["N", 0.1667, 0.1667, 0.3453], ["N", 0.3333, 0.5, 0.3453], ["N", 0.5, 0.8333, 0.3453], ["N", 0.5, 0.3333, 0.3453], ["N", 0.6667, 0.6667, 0.3453], ["N", 0.8333, 1.0, 0.3453], ["N", 0.6667, 0.1667, 0.3453], ["N", 0.8333, 0.5, 0.3453], ["N", 0.0, 0.8333, 0.3453], ["N", 1.0, 0.3333, 0.3453], ["H", 0.3333, 1.0, 0.3247], ["H", 0.1667, 0.1667, 0.3247], ["H", 0.3333, 0.5, 0.3247], ["H", 0.5, 0.8333, 0.3247], ["H", 0.6667, 0.6667, 0.3247], ["H", 0.6667, 0.1667, 0.3247], ["H", 0.8333, 0.5, 0.3247], ["H", 0.0, 0.8333, 0.3247], ["H", 1.0, 0.3333, 0.3247], ["Ga", 0.9994, 0.4967, 0.0014], ["Ga", 0.1669, 0.8362, 0.996], ["Ga", 0.0059, 0.0055, 0.0007], ["Ga", 0.1766, 0.3403, 0.9979], ["Ga", 0.3326, 0.6724, 0.9998], ["Ga", 0.3378, 0.1716, 0.0001], ["Ga", 0.5038, 0.5034, 0.9984], ["Ga", 0.6665, 0.8341, 0.0022], ["Ga", 0.5014, 0.0079, 0.0018], ["Ga", 0.6693, 0.3368, 0.9997], ["Ga", 0.8355, 0.6678, 0.0021], ["Ga", 0.8329, 0.1665, 0.0], ["N", 0.1629, 0.669, 0.0124], ["N", 0.3309, 0.001, 0.0127], ["N", 0.1728, 0.1743, 0.0128], ["N", 0.3395, 0.5079, 0.012], ["N", 0.4997, 0.8387, 0.0135], ["N", 0.5032, 0.3385, 0.013], ["N", 0.6671, 0.6674, 0.0133], ["N", 0.8367, 0.0006, 0.0131], ["N", 0.6703, 0.1728, 0.0138], ["N", 0.8348, 0.5002, 0.0138], ["N", 0.0031, 0.8361, 0.0123], ["N", 0.0055, 0.3304, 0.0124], ["Ga", 0.1661, 0.6679, 0.0521], ["Ga", 0.332, 0.9996, 0.0523], ["Ga", 0.1681, 0.1687, 0.0523], ["Ga", 0.3343, 0.501, 0.0519], ["Ga", 0.4992, 0.8338, 0.0529], ["Ga", 0.5005, 0.3342, 0.0524], ["Ga", 0.6659, 0.6658, 0.0528], ["Ga", 0.8342, 0.0004, 0.0527], ["Ga", 0.6674, 0.168, 0.0529], ["Ga", 0.8331, 0.4992, 0.053], ["Ga", 0.0015, 0.8339, 0.0522], ["Ga", 0.0013, 0.3323, 0.0523], ["N", 0.0, 0.5, 0.0656], ["N", 0.1667, 0.8333, 0.0656], ["N", 0.0, 0.0, 0.0656], ["N", 0.1667, 0.3333, 0.0656], ["N", 0.3333, 0.6667, 0.0656], ["N", 0.3333, 0.1667, 0.0656], ["N", 0.5, 0.5, 0.0656], ["N", 0.6667, 0.8333, 0.0656], ["N", 0.5, 0.0, 0.0656], ["N", 0.6667, 0.3333, 0.0656], ["N", 0.8333, 0.6667, 0.0656], ["N", 0.8333, 0.1667, 0.0656], ["Ga", 0.0, 0.5, 0.1053], ["Ga", 0.1667, 0.8333, 0.1053], ["Ga", 0.0, 0.0, 0.1053], ["Ga", 0.1667, 0.3333, 0.1053], ["Ga", 0.3333, 0.6667, 0.1053], ["Ga", 0.3333, 0.1667, 0.1053], ["Ga", 0.5, 0.5, 0.1053], ["Ga", 0.6667, 0.8333, 0.1053], ["Ga", 0.5, 0.0, 0.1053], ["Ga", 0.6667, 0.3333, 0.1053], ["Ga", 0.8333, 0.6667, 0.1053], ["Ga", 0.8333, 0.1667, 0.1053], ["N", 0.1667, 0.6667, 0.1183], ["N", 0.3333, 1.0, 0.1183], ["N", 0.1667, 0.1667, 0.1183], ["N", 0.3333, 0.5, 0.1183], ["N", 0.5, 0.8333, 0.1183], ["N", 0.5, 0.3333, 0.1183], ["N", 0.6667, 0.6667, 0.1183], ["N", 0.8333, 1.0, 0.1183], ["N", 0.6667, 0.1667, 0.1183], ["N", 0.8333, 0.5, 0.1183], ["N", 0.0, 0.8333, 0.1183], ["N", 1.0, 0.3333, 0.1183], ["Ga", 0.1667, 0.6667, 0.158], ["Ga", 0.3333, 1.0, 0.158], ["Ga", 0.1667, 0.1667, 0.158], ["Ga", 0.3333, 0.5, 0.158], ["Ga", 0.5, 0.8333, 0.158], ["Ga", 0.5, 0.3333, 0.158], ["Ga", 0.6667, 0.6667, 0.158], ["Ga", 0.8333, 1.0, 0.158], ["Ga", 0.6667, 0.1667, 0.158], ["Ga", 0.8333, 0.5, 0.158], ["Ga", 0.0, 0.8333, 0.158], ["Ga", 1.0, 0.3333, 0.158], ["N", 0.0, 0.5, 0.171], ["N", 0.1667, 0.8333, 0.171], ["N", 0.0, 0.0, 0.171], ["N", 0.1667, 0.3333, 0.171], ["N", 0.3333, 0.6667, 0.171], ["N", 0.3333, 0.1667, 0.171], ["N", 0.5, 0.5, 0.171], ["N", 0.6667, 0.8333, 0.171], ["N", 0.5, 0.0, 0.171], ["N", 0.6667, 0.3333, 0.171], ["N", 0.8333, 0.6667, 0.171], ["N", 0.8333, 0.1667, 0.171], ["Ga", 0.0, 0.5, 0.2107], ["Ga", 0.1667, 0.8333, 0.2107], ["Ga", 0.0, 0.0, 0.2107], ["Ga", 0.1667, 0.3333, 0.2107], ["Ga", 0.3333, 0.6667, 0.2107], ["Ga", 0.3333, 0.1667, 0.2107], ["Ga", 0.5, 0.5, 0.2107], ["Ga", 0.6667, 0.8333, 0.2107], ["Ga", 0.5, 0.0, 0.2107], ["Ga", 0.6667, 0.3333, 0.2107], ["Ga", 0.8333, 0.6667, 0.2107], ["Ga", 0.8333, 0.1667, 0.2107], ["N", 0.1667, 0.6667, 0.2237], ["N", 0.3333, 1.0, 0.2237], ["N", 0.1667, 0.1667, 0.2237], ["N", 0.3333, 0.5, 0.2237], ["N", 0.5, 0.8333, 0.2237], ["N", 0.5, 0.3333, 0.2237], ["N", 0.6667, 0.6667, 0.2237], ["N", 0.8333, 1.0, 0.2237], ["N", 0.6667, 0.1667, 0.2237], ["N", 0.8333, 0.5, 0.2237], ["N", 0.0, 0.8333, 0.2237], ["N", 1.0, 0.3333, 0.2237], ["H", 0.3333, 1.0, 0.2443], ["H", 0.1667, 0.1667, 0.2443], ["H", 0.3333, 0.5, 0.2443], ["H", 0.5, 0.8333, 0.2443], ["H", 0.6667, 0.6667, 0.2443], ["H", 0.6667, 0.1667, 0.2443], ["H", 0.8333, 0.5, 0.2443], ["H", 0.0, 0.8333, 0.2443], ["H", 1.0, 0.3333, 0.2443], ["N", 0.859, 0.2892, 0.656], ["O", 0.1943, 0.515, 0.7993], ["O", 0.3425, 0.0414, 0.9207], ["O", 0.6301, 0.6947, 0.765], ["O", 0.2995, 0.6726, 0.6055], ["O", 0.4209, 0.5133, 0.85], ["O", 0.4477, 0.7002, 0.8115], ["O", 0.8105, 0.6352, 0.9653], ["O", 0.8287, 0.485, 0.919], ["Si", 0.6709, 0.9094, 0.8558], ["Nb", 0.9068, 0.4399, 0.842], ["O", 0.4366, 0.1956, 0.7083], ["O", 0.1383, 0.5731, 0.9237], ["O", 0.3985, 0.5166, 0.9045], ["O", 0.5194, 0.3465, 0.921], ["Nb", 0.8367, 0.6899, 0.8297], ["O", 0.6869, 0.3127, 0.6071], ["Nb", 0.3509, 0.3791, 0.9334], ["Nb", 0.2314, 0.7424, 0.6821], ["O", 0.7605, 0.6235, 0.6048], ["N", 0.6904, 0.9896, 0.6607], ["O", 0.468, 0.5286, 0.6028], ["Nb", 0.0615, 0.3281, 0.7856], ["Si", 0.4807, 0.5739, 0.8204], ["Nb", 0.0256, 0.9857, 0.7215], ["O", 0.2279, 0.2053, 0.9199], ["N", 0.1438, 0.05, 0.7524], ["O", 0.7286, 0.1413, 0.7127], ["O", 0.8896, 0.838, 0.8034], ["Nb", 0.696, 0.5206, 0.9389], ["O", 0.6305, 0.8224, 0.9653], ["Nb", 0.4987, 0.1747, 0.9383], ["O", 0.7702, 0.4926, 0.8366], ["O", 0.4264, 0.4622, 0.7953], ["Nb", 0.8176, 0.8426, 0.8964], ["O", 0.0304, 0.4838, 0.6073], ["O", 0.8746, 0.7844, 0.7223], ["O", 0.9562, 0.4334, 0.9661], ["Nb", 0.7936, 0.0746, 0.7425], ["N", 0.085, 0.1915, 0.8006], ["O", 0.9381, 0.3608, 0.8124], ["O", 0.1133, 0.7599, 0.6048], ["Nb", 0.3342, 0.3546, 0.6286], ["O", 0.351, 0.2336, 0.6054], ["O", 0.7556, 0.9741, 0.916], ["Si", 0.2096, 0.7095, 0.8706], ["O", 0.9337, 0.2715, 0.9108], ["O", 0.8196, 0.2888, 0.8649], ["O", 0.5064, 0.7014, 0.6447], ["Nb", 0.2706, 0.7796, 0.9348], ["O", 0.7168, 0.6672, 0.9152], ["Nb", 0.6817, 0.7097, 0.7258], ["O", 0.7818, 0.1149, 0.9647], ["O", 0.3051, 0.6927, 0.9641], ["Si", 0.3145, 0.6715, 0.7919], ["O", 0.5178, 0.4951, 0.96], ["Si", 0.1692, 0.8116, 0.8162], ["O", 0.16, 0.3121, 0.6048], ["Nb", 0.3525, 0.1221, 0.6789], ["O", 0.5322, 0.4658, 0.6453], ["O", 0.6608, 0.8618, 0.7188], ["O", 0.8721, 0.7717, 0.8624], ["O", 0.1647, 0.9495, 0.8074], ["Si", 0.1528, 0.6486, 0.6171], ["O", 0.3687, 0.662, 0.7613], ["Nb", 0.7166, 0.8593, 0.7881], ["O", 0.7869, 0.804, 0.6484], ["O", 0.832, 0.0046, 0.8699], ["N", 0.1754, 0.8579, 0.9568], ["O", 0.9041, 0.2437, 0.7607], ["Nb", 0.0594, 0.0175, 0.7861], ["O", 0.3566, 0.1831, 0.9626], ["Nb", 0.5714, 0.7926, 0.6763], ["O", 0.3078, 0.9285, 0.6735], ["O", 0.5267, 0.1699, 0.6549], ["O", 0.9802, 0.9861, 0.6052], ["O", 0.2314, 0.3732, 0.9608], ["O", 0.2042, 0.372, 0.7554], ["O", 0.5007, 0.5118, 0.7307], ["O", 0.6233, 0.6608, 0.6892], ["Nb", 0.8426, 0.9681, 0.6282], ["O", 0.1502, 0.023, 0.6941], ["Nb", 0.6545, 0.1721, 0.6311], ["O", 0.6536, 0.3379, 0.9622], ["Nb", 0.9626, 0.4339, 0.9293], ["N", 0.6051, 0.7585, 0.8731], ["O", 0.6864, 0.838, 0.6048], ["Nb", 0.3915, 0.5025, 0.7592], ["N", 0.8753, 0.9671, 0.764], ["O", 0.4621, 0.8626, 0.925], ["O", 0.2995, 0.2396, 0.6582], ["O", 0.2381, 0.8152, 0.8453], ["Nb", 0.7664, 0.1332, 0.8907], ["Nb", 0.0191, 0.3191, 0.6335], ["O", 0.3245, 0.6615, 0.8724], ["O", 0.8422, 0.1534, 0.6082], ["Nb", 0.1476, 0.0083, 0.9363], ["Si", 0.4427, 0.6168, 0.8767], ["O", 0.1169, 0.6982, 0.7087], ["O", 0.0057, 0.6806, 0.8181], ["N", 0.9915, 0.915, 0.9119], ["N", 0.9323, 0.0912, 0.7114], ["O", 0.2607, 0.7811, 0.794], ["O", 0.5418, 0.0253, 0.6079], ["O", 0.0595, 0.5642, 0.8637], ["O", 0.6512, 0.6531, 0.8188], ["O", 0.972, 0.132, 0.651], ["O", 0.1885, 0.405, 0.65], ["O", 0.5113, 0.0376, 0.9641], ["Nb", 0.6347, 0.6344, 0.628], ["Nb", 0.831, 0.1399, 0.6814], ["O", 0.2048, 0.786, 0.8977], ["O", 0.1403, 0.6399, 0.6499], ["O", 0.704, 0.9252, 0.8234], ["O", 0.6468, 0.9613, 0.7688], ["O", 0.3998, 0.741, 0.6926], ["Nb", 0.6374, 0.9649, 0.9455], ["O", 0.6153, 0.0143, 0.8663], ["O", 0.047, 0.0251, 0.9642], ["O", 0.6461, 0.1469, 0.9165]]}, "definitions": "The barrier for holes is the channel's valence edge less the insulator's, and that for electrons is the insulator's conduction edge less the channel's. By our own rule, the glass's valence edge passes over one filled level for every 20 anions, which in oxides usually puts it 0.2 to 0.7 eV under the highest, and with nitrogen can put it further. Its conduction edge passes over up to as many empty levels that are spread over fewer than ten atoms.", "run_times": ["r²SCAN and HSE06 on the channel's crystal (4 atoms): 11 s on 16 vCPUs (Intel Xeon).", "melt, quench and vibrations of the glass with PET-MAD, 6 runs (102 atoms): 1,861 to 2,656 s each on 4 vCPUs (AMD EPYC).", "r²SCAN relaxation of the glass in the DFT code, 5 runs (102 atoms): 194 to 635 s each on 16 vCPUs (AMD EPYC).", "levels of the glass in the DFT code, once with HSE06 and twice with dielectric-dependent PBE0, 5 runs (102 atoms): 323 to 523 s each on 16 vCPUs (AMD EPYC).", "r²SCAN relaxation of the glass in the DFT code, with no result: 286 s on 16 vCPUs (AMD EPYC).", "melt and quench of the insulator on the channel with PET-MAD, 10 runs (288 atoms): 863 to 3,225 s each on 16 vCPUs (AMD EPYC, Intel Xeon).", "r²SCAN relaxation of the stack in the DFT code, 10 runs (378 atoms): 411 to 920 s each on 16 vCPUs (AMD EPYC, Intel Xeon)."]}